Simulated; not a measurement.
{"formula": "Ag2GaBO4", "space_group": "I-4", "property": "point defect", "of": {"defect": "Sr on Ag's site", "site": ["Ag", "2a", 0, 0, 0]}, "method": {"name": "r²SCAN supercell at one k-point, searched from several starting structures in PBEsol, corrected for its size, and set against HSE06's band edges", "program": "VASP 6.6.1, with our DFT code for the band edges and the permittivity, and pydefect 0.10.1 for the correction", "known_error": "Twenty donors' levels were 0.15 eV from measured ones on average, but the seven deeper than 0.1 eV were 0.4 off and the worst 1.4; formation energies were 0.5 eV off for Schottky and Frenkel pairs, nearly all in halides, and a like calculation of neutral oxygen vacancies was 0.8 eV off."}, "notes": ["Only the nearest neighbours are listed, so longer bonds may be left out.", "The remaining notes are on the crystal's structure and ground state.", "r²SCAN puts Cu's and Ag's filled d levels too high, so such a compound's gap is typically 0.8 to 1.5 eV too narrow, and can close."], "caution": "Some of these results are doubtful; see the notes after them.", "values": {"host_band_gap_eV": 2.07, "stable_charges": [1, 0], "further_charges_may_be_stable": true, "transition_levels": [{"charges": "+1/0", "above_valence_band_eV": 2.04, "below_conduction_band_eV": 0.04, "kind": "shallow donor"}], "formation_energy_with_fermi_level_at_valence_band_top_eV": {"+1": 0.42, "0": 2.46}, "formation_energy_with_fermi_level_in_mid_gap_eV": 1.46, "growth_for_these_energies": {"chemical_potentials_from_elements_at_0_K_eV": {"Sr": -7.49, "Ag": -0.06}, "in_equilibrium_with": ["the phases into which the crystal would decompose, in its place", "solid Ag₃B₅O₉ from the Materials Project", "solid Ag₃O from the Materials Project", "solid AgBO₂ from the Materials Project", "solid SrAgB₇O₁₂ from the Materials Project"]}}, "structure": {"cell": {"a": 4.894, "c": 7.507}, "sites": [["Ag", "2a", 0, 0, 0], ["Ag", "2c", 0, 0.5, 0.25], ["Ga", "2b", 0, 0, 0.5], ["B", "2d", 0, 0.5, 0.75], ["O", "8g", 0.1277, 0.2842, 0.6385]], "relaxed_in": "r²SCAN", "starting_structure": "a calculated one from the Alexandria database"}, "ground_state": {"method": "r²SCAN", "program": "our DFT code", "energy_above_hull_meV_per_atom": 77, "magnetic_order": "none"}, "notes_on_the_results": {"notes": ["Charges from +1 to −1 were calculated, in a supercell of 64 atoms whose images lie 9.8 Å apart. There, at one mean-value k-point, away from Γ, VASP relaxed eight defect structures with PBEsol, and then, with r²SCAN, the best at each charge that the defect held. A relaxation stops, often at its first step in the second functional, once it is predicted to gain under 4 meV more in the first or 8 meV in the second, and that gain is counted. One that runs out of steps may have up to 50 meV left. The size correction (after Kumagai and Oba) uses a static permittivity of 10.7 to 11.7 by axis. Of two sites it is on the one that is lowest at a charge of +1, by 0.08 eV in PBEsol. Its other charges were started only there, and on another site its levels may differ.", "Aligned by the mean electrostatic potential, HSE06's valence-band top lies 0.89 eV below r²SCAN's, and its conduction-band bottom 0.32 eV above r²SCAN's, whose gap is 0.87 eV with the supercell's settings. Unless it is said below, a deep level stays put while those edges move, so its depth changes by that edge's shift.", "The level (+1/0) is shallow: no deeper state of its electron was found by a search that began in PBEsol, and a hydrogen-like model with a calculated band mass of 0.32 free-electron masses binds it by roughly 0.036 eV.", "At a charge of +1, it has 8 O at 2.38 to 2.88 Å, where Ag had 4 O at 2.35 Å.", "By these energies the crystal can't form from O₂ at 1000 K and 1 bar (−1.10 eV for O), so, of the growths that its competing phases allow, the one that needs the least of that gas is taken, whether or not it is the best. These energies put the crystal 77 meV per atom above its competing phases of other formulas, so it is taken as level with them, which narrows the chemical potentials' range or fixes them.", "At a charge of −1 the extra electrons spread widely from each of the search's usual starting structures that settled in PBEsol, whose conduction band lies too low. So two distorted starting structures were relaxed again at a k-point where that band lies 0.88 eV higher. None gave a settled structure with those electrons localised in the gap. A DX centre isn't ruled out.", "No growth is in equilibrium with so unstable a crystal. Its own atoms' chemical potentials are on average 0.08 eV higher than those that are used, and one element's may be many times that, which would shift the formation energies, but not the levels."]}, "run_times": {"this_property": ["Our DFT code, r²SCAN single point (8 atoms, 5×5×5 k-mesh): 5 s on 4 vCPUs (Intel Xeon 6975P-C).", "Our DFT code, HSE06 single point with band energies (8 atoms, 6×6×6 k-mesh, bands at 2 k-points): 30 s on 16 vCPUs (AMD EPYC).", "Our DFT code, r²SCAN single point with band energies (8 atoms, 6×6×6 k-mesh, bands at 4 k-points): 11 s on 4 vCPUs (Intel Xeon Platinum 8175M).", "Our DFT code, r²SCAN DFPT Γ-point phonons, permittivity and Born charges with their ground state (8 atoms, 245 k-points, further k-points of its own for the field's response): 1.9 min on 4 vCPUs (Intel Xeon 6975P-C).", "pydefect, finite-size charge corrections, 7 runs: 2 to 3 s each on 4 vCPUs (AMD EPYC), summing to 19 s.", "Its runs, timed or not, include those on the perfect crystal, and any on an element, but not those behind its hull of competing phases."]}}